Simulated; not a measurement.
{"formula": "NiSO4·H2O", "space_group": "C2/c", "property": "the elastic constants, and the bulk, shear and Young's moduli", "method": {"name": "small strains, starting from the crystal as relaxed in AM05", "program": "VASP 6.6.1", "run_in": "AM05", "as_run": ["VASP strained the relaxed crystal, in AM05."], "by_quantity": ["bulk modulus: AM05, Hill's mean"], "in_general": "The cell is strained slightly along each independent direction, its atoms are relaxed, and the elastic constants are read from the stresses, in the ground state's own method and magnetic order. The moduli are Hill's means for a dense polycrystal at 0 K. They say how a perfect crystal gives at first, and nothing of when it yields or breaks. Our DFT code, VASP or ABINIT gives the forces and stresses, and our own scripts fit the constants to them. Outside our DFT code they also relax the atoms, and they correct VASP's stress for its cutoff."}, "notes": ["VASP strained the relaxed crystal, in AM05."], "structure": {"cell": {"a": 6.659, "b": 7.772, "c": 7.409, "beta": 116.28}, "sites": [["Ni", "4c", 0.25, 0.25, 0], ["H", "8f", 0.0926, 0.0512, 0.7046], ["S", "4e", 0, 0.4159, 0.25], ["O", "4e", 0, 0.8725, 0.25], ["O", "8f", 0.0154, 0.3083, 0.0926], ["O", "8f", 0.2053, 0.4723, 0.8402]], "relaxed_in": "AM05", "starting_structure": "a measured one from the Crystallography Open Database"}, "values": {"bulk_modulus_in_GPa": 66, "shear_modulus_in_GPa": 36, "Young's_modulus_in_GPa": 91}, "notes_on_the_results": {"notes": ["Elastic constants in GPa (atoms relaxed under strains of about 1%, x along a and y in the plane of a and b, averaged over magnetic domains): C₁₁ = 165, C₁₂ = 66.6, C₁₃ = 38.6, C₂₂ = 97.3, C₂₃ = 34.4, C₃₃ = 96.4, C₄₄ = 36.1, C₅₅ = 43.6, C₆₆ = 32.8, C₁₅ = −26.3, C₂₅ = −10.6, C₃₅ = −10.7, C₄₆ = 1.6.", "A polycrystal, by Hill's mean: bulk modulus 65.7 GPa, shear modulus 35.7 GPa, Young's modulus 90.7 GPa, Poisson's ratio 0.27."]}, "run_times": {"this_calculation": ["The learned potential PET-OMat, finite-difference Hessian to precondition DFT's relaxation, 13 runs (36 atoms): 14 to 16 s each on 4 vCPUs, summing to 3.2 min.", "VASP, AM05 relaxation in a fixed cell for the elastic constants, 13 runs (36 atoms, 72 k-points, spin-polarised): from 21 min (3 steps) to 45 min (4 steps) on 32 vCPUs, summing to 7.0 h.", "Together these used 223 vCPU-hours."]}}